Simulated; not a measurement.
{"formula": "U3Co3Sb4", "space_group": "I-43d", "property": "band gap", "method": {"name": "HSE06, without phonons or spin–orbit coupling", "program": "dft", "known_error": "In our tests HSE06 and r²SCAN disagreed on which magnets are half-metals, as on Co₂MnSi and Co₂FeSi, and we have no test of one spin's gap against measurement."}, "notes": ["The run keeps the crystal's symmetry, so it could miss a gap that needs orbitals or charges to order.", "HSE06 exaggerates a metal's splitting of the spins, and can make a half-metal of one that really has no such gap, or no moments.", "The remaining notes are on the crystal's structure and ground state.", "A partly filled 5f shell has several states in r²SCAN, and a calculation can end in one that is up to 0.1 eV per atom above the lowest, with another gap and another ranking of the magnetic orders. In our tests, r²SCAN's volumes for metals with moments on uranium ran from 4% too small to 7% too large.", "DFT can miss strong correlation in the 5f bands of uranium, so the real states at the Fermi level may be quite different.", "r²SCAN can give a metal moments that are too large, or that the real one lacks, and can choose the wrong order."], "caution": "The crystal's structure or ground state is in some doubt; see the notes after the results.", "structure": {"cell": {"a": 9.381}, "sites": [["U", "12a", 0.375, 0, 0.25], ["Co", "12b", 0.875, 0, 0.25], ["Sb", "16c", 0.0807, 0.0807, 0.0807]], "relaxed_in": "r²SCAN", "starting_structure": "a calculated one from the Materials Project"}, "values": {"band_gap_eV": 0.0, "gap_of_one_spin_eV": 1.07}, "measured": ["Measured: band gap 0 eV (metallic, no gap)."], "ground_state": {"method": "r²SCAN", "program": "dft", "energy_above_hull_meV_per_atom": 0, "band_gap_eV": 0.0, "band_gap_with_spin_orbit_eV": 0.0, "magnetic_order": "ferrimagnetic"}, "notes_on_the_results": {"notes": ["It is a half-metal in HSE06: the minority spin has a gap of 1.07 eV, with the Fermi level about 0.2 eV above the gap's lower edge.", "In r²SCAN it is a half-metal too.", "The remaining notes are on the crystal's structure and ground state.", "The ground state's moments on uranium are the spins alone, without the orbital moments that spin–orbit coupling brings. The real moments on uranium, and their order, may be quite different, and in many such metals they vanish.", "Spin–orbit coupling takes the ground state's density of states at the Fermi level from 0.37 to 0.53 per eV per atom. So large a change may come from a sharp peak, and is then unreliable."]}, "run_times": {"this_property": ["HSE06 single point with band energies (20 atoms, 32 k-points, bands at 2 k-points, spin-polarised): 16 min on 32 vCPUs (AMD EPYC).", "PBEsol+U single point, 3 runs (20 atoms, 2×2×2 k-mesh, spin-polarised): 32 to 44 s each on 4 vCPUs (AMD EPYC), summing to 2.0 min.", "PBEsol+U search for the lowest filling of the orbitals (20 atoms, 2×2×2 k-mesh, spin-polarised, light settings): 12 min on 16 vCPUs (AMD EPYC).", "HSE06 single point with band energies, with its SCF unconverged, 6 runs (20 atoms, 32 k-points, bands at 2 k-points, spin-polarised): 3.2 to 6.8 min each on 32 vCPUs (AMD EPYC), summing to 32 min.", "Together these used 29 vCPU-hours."]}}